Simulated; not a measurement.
{"formula": "VPd2Pt8", "space_group": "C2/m", "property": "plasma frequency and Fermi velocity", "method": {"name": "r²SCAN", "program": "The DFT code and BoltzTraP2 26.3.1", "known_error": "In our tests on 28 metals, its plasma frequencies missed the measured ones by 13% in the median and were mostly too high, most of all in the magnets Fe and FeSn, at 1.7 and 2.6 times the measured."}, "notes": ["BoltzTraP2 interpolated the bands from 15425 irreducible k-points. The sums over the Fermi surface are at 300 K, without spin–orbit coupling. The plasma frequency is Drude's, unscreened. All electrons are taken to have one mean free path λ, which isn't calculated. Correlations that make electrons heavier are left out.", "These are the figures of the magnetic order that is given, and can change much with that order."], "caution": "The crystal's structure or ground state is in some doubt; see the notes after the results.", "values": {"plasma_frequency_eV": 3.23, "rms_fermi_velocity_1e5_m_per_s": 2.22, "resistivity_times_mean_free_path_1e-16_ohm_m2": 12.1, "lowest_plasma_frequency_eV": 2.98, "highest_plasma_frequency_eV": 3.41, "resistivity_times_mean_free_path_along_best_axis_1e-16_ohm_m2": 10.7, "resistivity_times_mean_free_path_along_worst_axis_1e-16_ohm_m2": 14.0, "spin_polarisation_of_current_percent": 3}, "structure": {"cell": {"a": 14.123, "b": 3.893, "c": 6.215, "beta": 105.34}, "sites": [["V", "2a", 0, 0, 0], ["Pd", "4i", 0.276, 0, 0.3681], ["Pt", "4i", 0.0887, 0, 0.4371], ["Pt", "4i", 0.1791, 0, 0.9111], ["Pt", "4i", 0.3685, 0, 0.8286], ["Pt", "4i", 0.4554, 0, 0.269]], "relaxed_in": "r²SCAN", "starting_structure": "a calculated one from the Alexandria database"}, "ground_state": {"method": "r²SCAN", "program": "dft", "energy_above_hull_meV_per_atom": 4, "magnetic_order": "ferrimagnetic", "kind_of_order_is_decided_in_this_method": false}, "notes_on_the_results": {"notes": ["The plasma frequency is 3.41 eV along b, 3.28 at 7° from a and 2.98 at 7° from the normal to the ab plane, with a root mean square of 3.23.", "The resistivity times λ is 10.7 × 10⁻¹⁶ Ω m² along b, 12.1 at 17° from a and 14.0 at 17° from the normal to the ab plane, with a harmonic mean of 12.1.", "The mean plasma frequency is 2.25 eV for the spin of the positive moments and 2.32 eV for the spin of the negative moments, which add in squares. In these sums the two spins have 0.54 and 0.67 states per eV and atom, with root-mean-square velocities of 2.32 and 2.14 × 10⁵ m/s. With one relaxation time, the current's spin polarisation is 3%, in favour of the spin of the negative moments.", "The remaining notes are on the crystal's structure and ground state.", "The magnetic order is undecided, since the lowest states are too close to rank with confidence. DFT often gives a metal weak moments that the real one lacks, so this one's may not be real."]}, "run_times": {"this_property": ["r²SCAN single point with band energies, 67 runs (11 atoms, 640 k-points, spin-polarised): from 47 s (bands at 454 k-points) to 2.0 min (bands at 432 k-points) on 16 vCPUs, summing to 70 min.", "BoltzTraP2, band interpolation and Boltzmann transport, 4 runs (11 atoms): from 6 s (22 bands, 352 irreducible k-points) to 36 s (22 bands, 2,740 irreducible k-points) on 4 vCPUs (Intel Xeon), summing to 58 s.", "BoltzTraP2, band interpolation and Boltzmann transport, 2 runs (11 atoms, 22 bands): 2.3 min (7,352 irreducible k-points) and 14 min (15,425 irreducible k-points) on 32 vCPUs.", "Together these used 28 vCPU-hours."]}}